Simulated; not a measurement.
{"formula": "CaLaSb", "space_group": "I4/mmm", "property": "electron–phonon coupling and superconductivity", "method": {"name": "An attempt at harmonic phonons and their coupling to the electrons by linear response in r²SCAN, without spin–orbit coupling, and then at the isotropic Eliashberg equations, with an assumed μ* of 0.13, the conventional value (arXiv:cond-mat/9604124), which we take at the phonons' root mean square energy", "program": "dft", "known_error": "In our tests on 39 superconductors it gave 0.3 to 5.5 times the measured transition temperature, and typically 1.3 times, on 20 its λ was typically 1.5 times the value inferred from experiment, and a few metals that hardly superconduct, or don't, got transitions of up to 12 K."}, "notes": ["The second relaxation and the linear response have no dispersion forces."], "caution": "Some of these results are doubtful; see the notes after them.", "values": {"electron_phonon_coupling_lambda": null, "superconducting_temperature_K": null}, "structure": {"cell": {"a": 4.684, "c": 17.377}, "sites": [["Ca", "4c", 0, 0.5, 0], ["La", "4e", 0, 0, 0.1785], ["Sb", "4e", 0, 0, 0.3678]], "relaxed_in": "r²SCAN+rVV10", "starting_structure": "a calculated one, made by putting other elements into a structure from the Materials Project or the Crystallography Open Database and relaxing it with the learned potential PET-OMat"}, "ground_state": {"method": "r²SCAN+rVV10", "program": "dft", "energy_above_hull_meV_per_atom": 0, "magnetic_order": "antiferromagnetic"}, "notes_on_the_results": {"notes": ["No value is given. The ground state has moments, which a run in PBEsol didn't keep, and this calculation is of the crystal without them.", "The run's numbers follow all the same. They may be far off.", "The DFT code relaxed the crystal again in r²SCAN, where its volume is 1.6% larger. Linear response gave its harmonic phonons and their coupling to the electrons, on a mesh that stands for a supercell 13 Å wide. The electrons' smearing of 0.4 eV, with which the phonons were calculated, can hide a weak charge-density wave. For the sums over the Fermi surface, the phonons and their coupling were interpolated onto a much denser mesh.", "Coupling: λ = 0.24, with 0.47 states per eV per atom at r²SCAN's Fermi level. The phonons that couple have a logarithmic mean of 9.7 meV and a root mean square of 11.3 meV, so λ⟨ω²⟩ = 31 meV². That product goes inversely as the mass of the atoms that move, so it weighs light atoms most, and compares the strength of scattering only between crystals of like masses. The highest phonon is 29.9 meV.", "Phonons under 8.6 meV give half of λ. By wavevector, the 35% of the zone that couples most strongly gives half. The three lowest of the 18 branches give 55%. By the atoms that move, Ca gives 0.04, La gives 0.13 and Sb gives 0.07.", "Transition: the isotropic Eliashberg equations give none down to 0.1 K with an assumed repulsion of μ* = 0.13, or even 0.10.", "The coupling makes the electrons 1 + λ = 1.24 times as heavy, and with that their heat capacity over the temperature is γ = 4.11 mJ/(mol K²) per formula unit. The bands alone give a plasma energy of E = 2.1 eV and a Fermi speed of v = 0.34 × 10⁶ m/s, in the mean over directions. With no isotropic transition, no gap, penetration depth or coherence length is given.", "With an eighth of the points on the mesh for the Fermi surface, λ comes out 2% lower. The full mesh's density of states is within 3% of the converged one. The phonons' own mesh wasn't refined. The phonons were calculated directly at none of the wavevectors that would double the primitive cell, so an instability there could be missed.", "The remaining notes are on the crystal's structure and ground state.", "Only some starts reach its moments, and DFT often gives such a metal moments that the real one lacks, so this one's may not be real."]}, "run_times": {"this_property": ["r²SCAN single point, 2 runs (6 atoms): 7 s (75 k-points) and 17 s (512 k-points) on 4 vCPUs (Intel Xeon).", "r²SCAN relaxation (6 atoms, 243 k-points, 5 steps): 27 s on 4 vCPUs (Intel Xeon).", "r²SCAN DFPT electron–phonon coupling with its ground state, Boltzmann resistivity and Eliashberg equations (6 atoms, 243 k-points, 9-point q-mesh, 1,944-point fine k- and q-mesh): 46 min on 16 vCPUs (Intel Xeon).", "Together these used 12 vCPU-hours."]}}